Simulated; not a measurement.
{"formula": "Ca2TeF2", "space_group": "I4/mmm", "property": "lattice thermal conductivity", "of": {"temperature_K": 600}, "method": {"name": "the phonons' Boltzmann equation with three-phonon, four-phonon and isotope scattering, and wave-like tunnelling between branches, on forces from r²SCAN", "program": "The DFT code, phono3py 4.13 and FourPhonon 1.3, with our own scripts for the force constants", "known_error": "In our test of r²SCAN near 300 K on 7 crystals with such strongly damped phonons, it was typically a factor of 1.4 from the measured value, and mostly too low."}, "notes": ["The crystal is taken as perfectly ordered, and any mixing of its elements on one kind of site, as in a solid solution, would usually lower the conductivity, and greatly if their masses differ widely.", "The conductivity is a mean over directions, for the perfect lattice as it is at 0 K, whether or not that survives to this temperature.", "The force constants were fitted to the forces in 102 randomly displaced supercells, with Born charges found by perturbation theory with r²SCAN.", "The strongest bonds set the cubic forces' share, which says little of a loosely held atom.", "The carriers' medians are weighted by the heat that each mode carries, and that of the free path needn't be the product of the other two. These medians follow whichever modes still carry the heat, so more scattering can raise them.", "Branches are counted from the lowest at each wavevector.", "The phonons' mesh has 2,890 wavevectors, and a listed mode's share of the heat is that of all its equivalent wavevectors together. The modes nearest Γ also stand for the longer waves that the mesh misses, so their shares, and those of the lowest frequencies, depend on the mesh. The four-phonon rates are sampled at random, so the lifetime and share of a mode that is scattered mostly that way can be far off.", "Tunnelling between branches is in the conductivity, and is left out of the shares of the heat and of the medians.", "Wavevectors q are in the reciprocal axes of the conventional cell.", "The values leave out spin–orbit coupling.", "The remaining notes are on the crystal's structure and ground state.", "The gap in r²SCAN is typically 20 to 30% too narrow, by our tests."], "caution": "Some of these results are doubtful; see the notes after them.", "structure": {"cell": {"a": 3.957, "c": 12.455}, "sites": [["Ca", "4e", 0, 0, 0.351], ["Te", "2a", 0, 0, 0], ["F", "4d", 0, 0.5, 0.25]], "relaxed_in": "r²SCAN", "starting_structure": "a calculated one from the Alexandria database"}, "values": {"conductivity_W_per_m_K": 1.9, "conductivity_by_axis_W_per_m_K": {"a": 2.1, "b": 2.1, "c": 1.5}, "isotopically_pure_conductivity_W_per_m_K": 1.9, "conductivity_in_100_nm_grains_W_per_m_K": 1.6, "conductivity_by_axis_within_one_100_nm_grain_W_per_m_K": {"a": 1.9, "b": 1.9, "c": 1.1}, "frequency_below_which_heat_is_carried_in_100_nm_grains_cm-1": {"50%": 82, "90%": 277}, "percent_of_heat_by_the_lowest_three_branches_in_100_nm_grains": 57, "lattice_thermal_diffusivity_mm2_per_s": 0.93, "isochoric_heat_capacity_MJ_per_m3_K": 2.08, "heat_carriers": {"median_free_path_nm": 3.5, "median_speed_km_per_s": 2.6, "median_lifetime_ps": 1.6, "percent_of_heat_capacity_that_carries_half_the_heat": 3.3}, "frequency_below_which_heat_is_carried_cm-1": {"50%": 67, "90%": 265}, "percent_of_heat_by_frequency_cm-1": {"0 to 50": 34, "50 to 100": 30, "100 to 150": 12, "150 to 200": 6, "200 to 250": 6, "250 to 300": 7, "300 to 350": 3, "over 350": 2}, "percent_of_heat_by_branch": {"1": 14, "2": 24, "3": 27, "4": 4, "5": 4, "6": 4, "7 to 15": 23}, "modes_that_carry_the_most_heat": [{"branch": 3, "at": "q = (0, 0, 1/5)", "equivalent_wavevectors": 2, "frequency_cm-1": 26, "speed_km_per_s": 4.8, "lifetime_ps": 73, "percent_of_heat": 5.9}, {"branch": 3, "at": "q = (1/17, 0, 0)", "equivalent_wavevectors": 4, "frequency_cm-1": 27, "speed_km_per_s": 5.3, "lifetime_ps": 27, "percent_of_heat": 4.7}, {"branch": 2, "at": "q = (1/17, 0, 1/5)", "equivalent_wavevectors": 8, "frequency_cm-1": 23, "speed_km_per_s": 3.0, "lifetime_ps": 42, "percent_of_heat": 4.3}, {"branch": 2, "at": "q = (1/17, 0, 0)", "equivalent_wavevectors": 4, "frequency_cm-1": 12, "speed_km_per_s": 2.4, "lifetime_ps": 41, "percent_of_heat": 1.5}, {"branch": 3, "at": "q = (1/17, 1/17, 0)", "equivalent_wavevectors": 4, "frequency_cm-1": 34, "speed_km_per_s": 4.6, "lifetime_ps": 12, "percent_of_heat": 1.3}, {"branch": 1, "at": "q = (1/17, 1/17, 1/5)", "equivalent_wavevectors": 8, "frequency_cm-1": 24, "speed_km_per_s": 2.9, "lifetime_ps": 15, "percent_of_heat": 1.2}, {"branch": 3, "at": "q = (1/17, 0, 1/5)", "equivalent_wavevectors": 8, "frequency_cm-1": 34, "speed_km_per_s": 4.6, "lifetime_ps": 4.5, "percent_of_heat": 1.1}, {"branch": 3, "at": "q = (2/17, 1/17, 1/5)", "equivalent_wavevectors": 16, "frequency_cm-1": 57, "speed_km_per_s": 4.3, "lifetime_ps": 3.4, "percent_of_heat": 1.0}], "heat_capacity_weighted_anharmonic_linewidth_percent_of_frequency": 6.1, "cubic_forces_at_classical_thermal_displacements_percent_of_harmonic": 26, "four_phonon_percent_of_heat_carrying_phonons_scattering": 20, "tunnelling_percent_of_conductivity": 12}, "ground_state": {"method": "r²SCAN", "program": "dft", "energy_above_hull_meV_per_atom": 42, "magnetic_order": "none"}, "notes_on_the_results": {"notes": ["The conductivity would be 29% higher without four-phonon scattering, and 1% lower in the relaxation-time approximation.", "Our own correction for the longest sound waves, which phono3py's mesh samples poorly, gives 8% of the conductivity.", "The grains' walls are taken to scatter every phonon. The conductivity in grains includes 0.24 W/(m K) of tunnelling, which was calculated again with the walls' scattering added to the modes' widths. The values by axis within one grain include tunnelling.", "Tunnelling isn't calculated again for the mean values without four-phonon scattering and with one isotope of each element, but is held at 0.24 W/(m K).", "By the fitted force constants, the lowest optical mode at Γ is 93 cm⁻¹, moving the atoms mostly perpendicular to c, with 48% of its kinetic energy on Te, 35% on Ca and 17% on F; and the lowest mode of the waves that double the cell, at q = (1/2, 0, 1/2), is 33 cm⁻¹, moving the atoms mostly perpendicular to c, with 99% of its kinetic energy on Te. Under 40 cm⁻¹ the fit can be off by tens of cm⁻¹, and can hide a weak instability. A mode can be low because its atoms are heavy, so these shares needn't show which atom is held most loosely.", "At 600 K its phonons are strongly damped. Heat then also shifts their frequencies, which is left out, and can change the value by a third or more.", "A separate calculation of its harmonic spectrum, by frozen waves, found no imaginary mode at its own wavevectors."]}, "run_times": {"this_property": ["Drawing of randomly displaced supercells: 1 s on 4 vCPUs (AMD EPYC).", "r²SCAN single point, 106 runs: from 7 s (20 atoms, 8 k-points) to 32 s (25 atoms, 12 k-points) on 4 vCPUs (Intel Xeon), summing to 27 min.", "r²SCAN DFPT permittivity and Born charges with their ground state (5 atoms, 147 k-points, further k-points of its own for the field's response): 33 s on 4 vCPUs (Intel Xeon).", "phono3py and FourPhonon, phonon Boltzmann transport with three-phonon scattering and randomly sampled four-phonon processes, after a fit of force constants to given forces (5 atoms, 2,890 three-phonon q-points): 2.0 min on 16 vCPUs (AMD EPYC).", "Together these used 2.4 vCPU-hours."]}}